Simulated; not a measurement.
{"formula": "PbGaBrCl4", "space_group": "C2/m", "property": "Bader charges", "method": {"name": "r²SCAN+rVV10, with Bader's analysis of the density", "program": "our DFT code", "known_error": "In our tests on over 100 crystals, our DFT code's and VASP's mean charges of an element differed by 0.01 e in the median, and by about 0.3 e at most, in perchlorates, where our DFT code's match a calculation with all the electrons."}, "notes": ["A Bader charge is not an oxidation state: in a salt it's usually smaller, and in an alloy it also counts how the atoms share the space.", "Our own script averages the atoms' charges, and gives any maximum of the density on a bond between two like atoms of a non-metal or metalloid to those atoms.", "The values leave out spin–orbit coupling.", "The remaining notes are on the crystal's structure and ground state.", "Without spin–orbit coupling, the gap in r²SCAN+rVV10 of a halide of Tl or Pb is typically about 10% too narrow.", "With spin–orbit coupling a gap in r²SCAN+rVV10 is usually too narrow, so it needn't be nearer the real one than the gap without."], "values": {"mean_charges_e": {"Pb": 1.28, "Ga": 1.66, "Br": -0.54, "Cl": -0.6}, "mean_basin_volumes_Å3": {"Pb": 25.2, "Ga": 11.0, "Br": 40.5, "Cl": 34.1}}, "structure": {"cell": {"a": 11.52, "b": 9.194, "c": 9.511, "beta": 112.37}, "sites": [["Pb", "4i", 0.0629, 0, 0.2388], ["Ga", "4i", 0.3556, 0, 0.6519], ["Br", "4i", 0.1734, 0, 0.0205], ["Cl", "4i", 0.1583, 0, 0.6242], ["Cl", "4i", 0.3439, 0, 0.4173], ["Cl", "8j", 0.0372, 0.3165, 0.2144]], "relaxed_in": "r²SCAN+rVV10", "starting_structure": "a calculated one from the Alexandria database"}, "ground_state": {"method": "r²SCAN+rVV10", "program": "our DFT code", "energy_above_hull_meV_per_atom": 43, "magnetic_order": "none"}, "notes_on_the_results": {"notes": ["The basins leave out 8% of the cell, where the density is under 0.001 electrons per bohr³."]}, "run_times": {"this_property": ["Our DFT code, r²SCAN+rVV10 single point with Bader charges (14 atoms, 100 k-points): 16 s on 16 vCPUs (Intel Xeon)."]}}